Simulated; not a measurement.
{"formula": "GaAl3N4", "space_group": "Pmn2_1", "property": "band gap under pressure", "method": {"name": "r²SCAN, from cells of slightly less and more volume with the shape and atoms relaxed, at 0 K", "program": "dft", "known_error": "In our tests of r²SCAN on nine mostly stiff crystals without moments, the gap's dE/d ln V was on average 1.0 eV from the measured one and its dE/dP 7 meV per GPa, though a soft crystal's error per GPa can be many times that."}, "notes": ["The remaining notes are on the crystal's structure and ground state.", "The gap in r²SCAN is typically 20 to 30% too narrow, by our tests."], "structure": {"cell": {"a": 6.248, "b": 5.41, "c": 5.039}, "sites": [["Ga", "2a", 0, 0.1661, 0], ["Al", "2a", 0, 0.8314, 0.4996], ["Al", "4b", 0.2499, 0.3339, 0.4995], ["N", "2a", 0, 0.1651, 0.3899], ["N", "2a", 0, 0.8248, 0.876], ["N", "4b", 0.2444, 0.6631, 0.3758]], "relaxed_in": "r²SCAN", "starting_structure": "a calculated one from the Alexandria database"}, "values": {"gap_slope_with_pressure_meV_per_GPa": 40.3, "gap_slope_with_log_volume_eV": -8.35, "least_direct_gap_slope_with_log_volume_eV": -8.35, "hydrostatic_bulk_modulus_GPa": 207}, "ground_state": {"method": "r²SCAN", "program": "dft", "energy_above_hull_meV_per_atom": 2, "band_gap_eV": 4.18, "magnetic_order": "none"}, "notes_on_the_results": {"notes": ["With 2% less and more volume (steps of 0.02 in ln V), and the shape and atoms relaxed, the pressure changes by +4.31 and −3.99 GPa, which is a bulk modulus of 207 GPa. Each 1% of volume changes a by 0.33%, b by 0.32% and c by 0.35%.", "The r²SCAN gap changes by +168 meV when squeezed and by −166 meV when stretched, so dE/d ln V is −8.35 eV and dE/dP is 40.3 meV per GPa.", "The gap stays direct, so the least direct gap has nearly the same slope."]}, "run_times": {"this_property": ["r²SCAN relaxation in a fixed cell, 6 runs (16 atoms, 240 k-points): from 7 s (1 step) to 16 s (4 steps) on 16 vCPUs, summing to 68 s.", "r²SCAN single point with band energies, 3 runs (16 atoms, 54 k-points, bands at 57 k-points): 15 to 16 s each on 4 vCPUs (AMD EPYC), summing to 47 s.", "Together these used 21 vCPU-minutes."]}}